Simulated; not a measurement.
{"formula": "BeSnP2", "space_group": "I-42d", "property": "electronic permittivity and Born charges", "method": {"name": "HSE06 perturbation theory, with the ions held, on the structure from r²SCAN", "program": "dft", "known_error": "In our tests of HSE06 on 19 crystals without moments, the electronic permittivity was typically 2% from the measured one, and at worst 35% too low."}, "notes": ["Those differ slightly, which adds to the error of any difference between the runs, and can by itself fail a check.", "The indices and the reflectance, at normal incidence, hold well below the gap and above the vibrations, and the polarisability is by Clausius and Mossotti's relation. A single permittivity is a mean over directions, and the single index and the reflectance follow from the mean electronic permittivity. The principal indices are listed lowest first, and the birefringence is their spread.", "Tensors have x along a and y in the plane of a and b, and a Born tensor is that of the atom at its site's listed position, with a row for each direction of the field.", "The structure's stability wasn't tested in HSE06.", "The values leave out spin–orbit coupling.", "The remaining notes are on the crystal's structure and ground state.", "The gap in r²SCAN is typically 20 to 30% too narrow, by our tests."], "caution": "Some of these results are doubtful; see the notes after them.", "values": {"electronic_permittivity": 9.36, "refractive_index": 3.06, "principal_refractive_indices": [3.009, 3.085, 3.085], "birefringence": 0.076, "reflectance_below_the_gap": 0.257, "electronic_polarisability_Å3_per_formula_unit": 14.0, "electronic_permittivity_tensor": [[9.52, 0, 0], [0, 9.52, 0], [0, 0, 9.05]], "born_charges_e": [{"site": "Be", "mean": 1.18, "tensor": [[1.12, 0.37, 0], [-0.37, 1.12, 0], [0, 0, 1.31]]}, {"site": "Sn", "mean": 2.47, "tensor": [[2.42, -0.46, 0], [0.46, 2.42, 0], [0, 0, 2.58]]}, {"site": "P", "mean": -1.83, "tensor": [[-1.65, 0, 0], [0, -1.89, -0.18], [0, -0.3, -1.94]]}]}, "structure": {"cell": {"a": 5.408, "c": 10.874}, "sites": [["Be", "4a", 0, 0, 0], ["Sn", "4b", 0, 0, 0.5], ["P", "8d", 0.1986, 0.25, 0.125]], "relaxed_in": "r²SCAN", "starting_structure": "a calculated one from the Materials Project"}, "ground_state": {"method": "r²SCAN", "program": "dft", "energy_above_hull_meV_per_atom": 5, "magnetic_order": "none"}, "notes_on_the_results": {"notes": ["The field's k-mesh was a little too coarse. So HSE06's response is corrected by two thirds of the change that r²SCAN shows from that mesh to a converged one, since HSE06's electronic permittivity changed by about that share in our tests. Uncorrected, the mean electronic permittivity is 9.09.", "Where the gap without exact exchange is narrow or closed, as it is here, HSE06's electronic permittivity can be far off."]}, "run_times": {"this_property": ["HSE06 single point (8 atoms, 75 k-points): 15 s on 16 vCPUs (AMD EPYC).", "HSE06 DFPT permittivity and Born charges with their ground state (8 atoms, 75 k-points): 4.7 min on 16 vCPUs (AMD EPYC).", "r²SCAN DFPT permittivity and Born charges with their ground state (8 atoms, 75 k-points): 70 s on 4 vCPUs (AMD EPYC).", "r²SCAN DFPT permittivity and Born charges with their ground state (8 atoms, 147 k-points, 8×8×8 k-mesh for the density and further k-points of its own for the field's response): 21 s on 16 vCPUs (AMD EPYC).", "Together these used 89 vCPU-minutes."]}}